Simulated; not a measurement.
{"formula": "Sc6IrO12", "space_group": "R-3", "property": "refractive index and optical absorption", "method": {"name": "r²SCAN by independent particles, moved to HSE06's gap, without excitons, local fields, phonons or spin–orbit coupling", "program": "dft", "known_error": "We have no test on magnets, and in our tests on 54 other crystals with direct gaps over 1.2 eV, it missed the refractive index measured below the gap by 3% on average."}, "notes": ["Spin–orbit coupling, which is left out, may change the gap and this spectrum.", "The onsets share the error of HSE06's gap. In our one test on a magnet of a 4d or 5d metal HSE06's gap was about 2 eV wider than the measured one, and in 44 magnetic insulators of 3d metals it missed by 0.7 eV on average.", "The remaining notes are on the crystal's structure and ground state.", "With spin–orbit coupling a gap in r²SCAN is usually too narrow, so it needn't be nearer the real one than the gap without.", "The magnetic orders were compared without spin–orbit coupling, which is strong on Ir, and can change which is lowest.", "r²SCAN can choose the wrong magnetic order, or give one to a crystal that really has none."], "caution": "Some of these results are doubtful; see the notes after them.", "structure": {"cell": {"a": 9.237, "c": 8.721}, "sites": [["Sc", "18f", 0.0343, 0.2498, 0.64], ["Ir", "3a", 0, 0, 0], ["O", "18f", 0.0271, 0.188, 0.8815], ["O", "18f", 0.0252, 0.2177, 0.3953]], "relaxed_in": "r²SCAN", "starting_structure": "a calculated one from the Alexandria database"}, "values": {"refractive_index_at_long_wavelengths": 2.32, "electronic_permittivity": 5.4, "refractive_index_at_589_nm": 2.6, "refractive_index_at_589_nm_by_polarisation": {"across c": 2.58, "along c": 2.65}, "birefringence_at_long_wavelengths": 0.025, "birefringence_at_589_nm": 0.107, "abbe_number": null, "onset_of_direct_absorption_at_1_per_μm_eV": 2.21, "onset_above_band_gap_eV": 0.1, "onset_of_direct_absorption_at_10_per_μm_eV": 2.45, "direct_absorption_at_589_nm_per_μm": 0, "efficiency_of_an_ideal_solar_cell_0.5_μm_thick_by_direct_absorption_percent": 16.9}, "ground_state": {"method": "r²SCAN", "program": "dft", "energy_above_hull_meV_per_atom": 4, "magnetic_order": "antiferromagnetic"}, "notes_on_the_results": {"notes": ["Every transition is moved up by 1.17 eV, which makes the least direct gap 2.13 eV, as in HSE06. The band gap in HSE06 is 2.11 eV, and without phonons nothing is absorbed between the two.", "The transition across r²SCAN's least direct gap is forbidden or nearly so: its Kane energy 2|p|²/m is under 0.01 eV. No transition at that point up to 3.0 eV higher has a mean Kane energy of 1 eV.", "The polarisations' onsets lie close together: their spread, from where one reaches 1 per μm to where all do, is 0.07 eV.", "Up to 9 eV, the mean ε₂, smoothed, has peaks of 2.1 at 2.5 eV, 5.1 at 3.2 eV and 6.2 at 7.3 eV.", "The mean index doesn't rise from 656 nm to 486, where it is 2.50 and 2.11, so it has no Abbe number.", "Sunlight (AM1.5G) offers 12.3 mA/cm² above the band gap of 2.11 eV, of which a film 500 nm thick on a mirror, with no reflection at its front, absorbs 10.2. With only the radiative loss of a perfect absorber with that gap, a film's efficiency would be 16.9%. That is as uncertain as the absorption near the edge.", "The shift exceeds the gap that it corrects, so the strength of the absorption near the edge is uncertain. Where that absorption is strong, the index is uncertain too, even at long wavelengths. In a magnet one shift for all transitions is crude, and those within an ion's own shell, which colour many such crystals, are missing. If p, d or f levels of Ir form a band edge, spin–orbit coupling mixes them, which can brighten a weak or forbidden transition, though not one that parity forbids.", "The order of its spins splits polarisations that the given structure makes alike, so the spread of the onsets is unsure, and the birefringence may owe something to that order.", "The remaining notes are on the crystal's structure and ground state.", "The ground state's band edges weren't searched for again with spin–orbit coupling, so its gap with that may be too wide.", "Without a U, the gap in r²SCAN of a compound with moments on an open d shell can be several times too narrow."]}, "run_times": {"this_property": ["HSE06 single point with band energies (38 atoms, 18 k-points, bands at 8 k-points, spin-polarised): 17 min on 16 vCPUs (Intel Xeon).", "r²SCAN single point with independent-particle optics, 2 runs (38 atoms, 80 k-points, spin-polarised): 2.8 min (1 k-point for the optics, 117 empty bands) and 2.2 h (169 empty bands) on 16 vCPUs.", "Together these used 40 vCPU-hours."]}}